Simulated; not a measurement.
{"formula": "NaAg2CeBr6", "space_group": "R3", "property": "magnetic ordering temperature, exchange couplings and magnons", "method": {"name": "r²SCAN+U (U = 1 eV on Ce) fit to collinear orders' energies, with a classical Monte Carlo", "program": "The DFT code and UppASD 6.0.2", "known_error": "Our tests had too few crystals with such spins to give its error."}, "notes": ["These values belong to the calculated collinear order, which may well not be the real one, and another order would have others.", "The couplings are from the energies of collinear orders, with the relaxed crystal held. 10 runs were made, in cells of up to 40 atoms. The k-meshes have 12 to 25 points.", "The remaining notes are on the crystal's structure and ground state.", "In our tests on UO₂, CeO₂ and CeF₃, the gap in r²SCAN+U was about 1 to 3 eV too narrow (against the measured gaps in Chen and Kaltsoyannis, J. Phys. Chem. C 126, 11426, 2022; Lukens et al., Chemical Science, 2023; and Itoh et al., Journal of Luminescence, 2009).", "r²SCAN+U can choose the wrong magnetic order, or give one to a crystal that really has none."], "caution": "Some of these results are doubtful; see the notes after them.", "values": {"curie_temperature_K": null}, "structure": {"cell": {"a": 7.235, "c": 20.157}, "sites": [["Na", "3a", 0, 0, 0], ["Ag", "3a", 0, 0, 0.1876], ["Ag", "3a", 0, 0, 0.6894], ["Ce", "3a", 0, 0, 0.5041], ["Br", "9b", 0.0181, 0.6732, 0.7621], ["Br", "9b", -0.0142, 0.3077, 0.596]], "relaxed_in": "r²SCAN+U (U = 1 eV on Ce)", "starting_structure": "a calculated one from the Alexandria database"}, "ground_state": {"method": "r²SCAN+U", "program": "dft", "energy_above_hull_meV_per_atom": 22, "magnetic_order": "ferromagnetic", "kind_of_order_is_decided_in_this_method": false}, "notes_on_the_results": {"notes": ["Because of the f moments of Ce, none of the figures below is given as a value.", "They are fitted to E = −Σ J e·e over pairs of unit vectors, so a positive J favours parallel spins. There are 2 couplings, out to 7.9 Å, which take in those of longer bonds. The fit misses the energies by 0.00 meV per spin, where those energies span 0.01 meV per spin. The spins are Ce 1.0 μB, by the orders' net moments. Spin–orbit coupling is left out, and the functional describes the f moments of Ce badly, so what follows may be far from the truth.", "No coupling reaches 0.01 meV, so its spins are as good as free, and there are no values.", "The remaining notes are on the crystal's structure and ground state.", "The crystal's relaxation moved far from the starting structure.", "The magnetic order is undecided, since the lowest states are too close to rank with confidence. The spins lie 7.2 Å or more apart and hardly couple, so they would be paramagnetic at all but the lowest temperatures."]}, "run_times": {"this_property": ["r²SCAN+U single point, 8 runs (spin-polarised): from 29 s (20 atoms, 18 k-points) to 3.0 min (40 atoms, 12 k-points) on 16 vCPUs (Intel Xeon), summing to 12 min.", "r²SCAN+U single point, 2 runs (20 atoms, 25 k-points, spin-polarised): 73 s to 1.9 min each on 4 vCPUs (Intel Xeon).", "Together these used 3.3 vCPU-hours."]}}